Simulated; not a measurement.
{"material": "Pt(111) on Ni₂Si(210) (Co₂Si structure)", "family": "metal films on ceramics with which they would react", "design": {"metal": "Pt(111)", "substrate": "Ni2Si(210)"}, "interface": "Pt(111) on Ni₂Si(210) (Co₂Si structure)", "metal_structure": "fcc", "model": "A clean film on a clean face, at 0 K. It is strained to a common cell with at least six of its atoms to a layer, and never to a smaller one or a multiple of that, even where the two lattices match, so it usually meets the face at many different sites. The work of adhesion is the work to part them, or twice the metal's surface energy if that is less. The contact angle follows from it by the Young–Dupré equation.", "method": "r²SCAN+rVV10 with PAW at 450 eV, in the DFT code. The learned potential PET-MAD searched for the face's reconstruction and the film's placing, and DFT relaxed the lowest that it found, with the ceramic's lower half held and the film's outer layers rigid. There is no dipole correction. Each material's crystal and surface energy, and an insulator's band edges, were calculated once beforehand, and aren't among this design's timed runs.", "check_against_measurements": {"summary": "This method failed its check. On 45 pairs that would react, changes in the work of adhesion were 1.3 J/m² from those of liquid drops, mostly read at second hand, where 0.45 was allowed and predicting none gives 0.94. Under half of the large changes had the right sign. The drops' works were divided by 0.78, for temperature. A real drop lies on the products of its reaction, while this film lies on the unreacted crystal. The angle was not scored, and the height and any barrier are unchecked.", "properties": {}}, "work_of_adhesion_J_per_m2": 4.11, "work_to_part_J_per_m2": 4.11, "work_to_part_before_sides_relax_J_per_m2": 4.42, "work_to_part_by_PET_MAD_J_per_m2": 3.36, "given_back_as_sides_relax_J_per_m2": {"film": 0.16, "ceramic": 0.15}, "contact_angle_degrees": 17, "metal_surface_energy_J_per_m2": 2.1, "ceramic_surface_energy_mean_of_both_faces_J_per_m2": 2.19, "first_layer_above_highest_ceramic_atom_angstrom": 1.74, "first_layer_to_nearest_ceramic_atom": {"Pt–Si": {"least_angstrom": 2.31, "mean_angstrom": 2.61, "film_atoms": 18, "film_atoms_near_the_least": 13, "near_means_within_angstrom": 0.35}, "Pt–Ni": {"least_angstrom": 2.41, "mean_angstrom": 2.58, "film_atoms": 18, "film_atoms_near_the_least": 17, "near_means_within_angstrom": 0.35}}, "in_the_top_angstrom_of_a_cell_of_the_bare_face": "4 Si and 8 Ni", "area_angstrom2": 124.1, "film_principal_strains": [0.0649, -0.0299], "angle_as_laid_between_film_shortest_in_plane_bond_and_face_shortest_repeat_degrees": 32.4, "k_mesh": [3, 2, 1], "crystals": ["Ni₂Si is indexed in Pnma, with a = 4.908 Å, b = 3.693 Å, c = 6.997 Å, as DFT relaxed it. It started from the Crystallography Open Database's entry 2310985, which PET-MAD relaxed first."], "structure_relaxed_by_PET_MAD": {"cell_angstrom": [[-8.869, 0.0, 0.0], [0.0, -13.993, 0.0], [0.0, 0.0, 28.601]], "elements": ["Si", "Si", "Si", "Si", "Ni", "Ni", "Ni", "Ni", "Ni", "Ni", "Ni", "Ni", "Ni", "Ni", "Ni", "Ni", "Ni", "Ni", "Ni", "Ni", "Si", "Si", "Si", "Si", "Si", "Si", "Si", "Si", "Ni", "Ni", "Ni", "Ni", "Ni", "Ni", "Ni", "Ni", "Ni", "Ni", "Ni", "Ni", "Ni", "Ni", "Ni", "Ni", "Si", "Si", "Si", "Si", "Si", "Si", "Si", "Si", "Ni", "Ni", "Ni", "Ni", "Ni", "Ni", "Ni", "Ni", "Ni", "Ni", "Ni", "Ni", "Ni", "Ni", "Ni", "Ni", "Si", "Si", "Si", "Si", "Si", "Si", "Si", "Si", "Ni", "Ni", "Ni", "Ni", "Ni", "Ni", "Ni", "Ni", "Ni", "Ni", "Ni", "Ni", "Ni", "Ni", "Ni", "Ni", "Si", "Si", "Si", "Si", "Si", "Si", "Si", "Si", "Ni", "Ni", "Ni", "Ni", "Ni", "Ni", "Ni", "Ni", "Ni", "Ni", "Ni", "Ni", "Ni", "Ni", "Ni", "Ni", "Si", "Si", "Si", "Si", "Pt", "Pt", "Pt", "Pt", "Pt", "Pt", "Pt", "Pt", "Pt", "Pt", "Pt", "Pt", "Pt", "Pt", "Pt", "Pt", "Pt", "Pt", "Pt", "Pt", "Pt", "Pt", "Pt", "Pt", "Pt", "Pt", "Pt", "Pt", "Pt", "Pt", "Pt", "Pt", "Pt", "Pt", "Pt", "Pt", "Pt", "Pt", "Pt", "Pt", "Pt", "Pt", "Pt", "Pt", "Pt", "Pt", "Pt", "Pt", "Pt", "Pt", "Pt", "Pt", "Pt", "Pt", "Pt", "Pt", "Pt", "Pt", "Pt", "Pt", "Pt", "Pt", "Pt", "Pt", "Pt", "Pt", "Pt", "Pt", "Pt", "Pt", "Pt", "Pt"], "positions_angstrom": [[-1.596, -2.66, 5.5], [-1.596, -9.656, 5.5], [-6.028, -0.834, 5.505], [-6.028, -7.83, 5.505], [-3.772, -1.402, 5.677], [-3.772, -8.399, 5.677], [-8.207, -2.094, 5.678], [-8.207, -9.091, 5.678], [-5.788, -3.06, 5.796], [-5.788, -10.057, 5.796], [-1.353, -0.432, 5.795], [-1.353, -7.429, 5.795], [-3.391, -3.896, 6.119], [-3.391, -10.893, 6.119], [-7.825, -6.596, 6.119], [-7.825, -13.593, 6.119], [-5.504, -5.605, 6.186], [-5.504, -12.601, 6.186], [-1.068, -4.884, 6.185], [-1.068, -11.881, 6.185], [-3.207, -6.155, 6.126], [-3.207, -13.152, 6.126], [-7.64, -4.338, 6.125], [-7.64, -11.335, 6.125], [-4.586, -2.676, 7.607], [-4.586, -9.673, 7.607], [-0.152, -0.822, 7.606], [-0.152, -7.818, 7.606], [-2.364, -2.039, 7.647], [-2.364, -9.035, 7.647], [-6.799, -1.458, 7.648], [-6.799, -8.455, 7.648], [-0.03, -3.11, 7.784], [-0.03, -10.106, 7.784], [-4.464, -0.388, 7.783], [-4.464, -7.385, 7.783], [-6.468, -3.942, 8.124], [-6.468, -10.939, 8.124], [-2.033, -6.552, 8.124], [-2.033, -13.548, 8.124], [-8.604, -5.551, 8.273], [-8.604, -12.548, 8.273], [-4.169, -4.944, 8.274], [-4.169, -11.94, 8.274], [-6.369, -6.212, 8.234], [-6.369, -13.209, 8.234], [-1.935, -4.281, 8.233], [-1.935, -11.278, 8.233], [-7.666, -2.701, 9.642], [-7.666, -9.698, 9.642], [-3.232, -0.797, 9.642], [-3.232, -7.794, 9.642], [-5.446, -2.051, 9.647], [-5.446, -9.048, 9.647], [-1.012, -1.447, 9.647], [-1.012, -8.444, 9.647], [-3.131, -3.079, 9.795], [-3.131, -10.076, 9.795], [-7.565, -0.419, 9.795], [-7.565, -7.416, 9.795], [-0.686, -3.926, 10.156], [-0.694, -10.913, 10.176], [-5.126, -6.579, 10.176], [-5.12, -13.566, 10.154], [-2.82, -5.534, 10.29], [-2.804, -12.517, 10.285], [-7.234, -4.976, 10.286], [-7.254, -11.956, 10.291], [-0.607, -6.213, 10.292], [-0.608, -13.216, 10.31], [-5.041, -4.277, 10.308], [-5.038, -11.276, 10.299], [-6.296, -0.802, 11.727], [-6.322, -7.793, 11.755], [-1.865, -2.702, 11.732], [-1.886, -9.704, 11.768], [-4.048, -1.48, 11.626], [-4.102, -8.46, 11.718], [-8.488, -2.022, 11.623], [-8.535, -9.031, 11.715], [-6.164, -3.058, 11.93], [-6.233, -10.068, 11.855], [-1.728, -0.451, 11.938], [-1.802, -7.427, 11.843], [-3.782, -3.865, 12.159], [-3.806, -10.889, 12.223], [-8.24, -6.598, 12.198], [-8.212, -13.629, 12.171], [-1.509, -4.962, 12.318], [-1.516, -11.944, 12.335], [-5.941, -5.567, 12.35], [-5.936, -12.528, 12.31], [-3.71, -6.19, 12.321], [-3.699, -13.201, 12.258], [-8.132, -4.292, 12.255], [-8.156, -11.299, 12.313], [-0.626, -0.833, 14.143], [-0.582, -7.814, 13.799], [-5.07, -2.662, 14.175], [-5.034, -9.678, 13.838], [-7.222, -1.557, 13.756], [-7.179, -8.47, 13.801], [-2.796, -1.981, 13.775], [-2.757, -9.018, 13.816], [-0.448, -3.02, 13.688], [-0.405, -10.081, 13.933], [-4.9, -0.48, 13.687], [-4.813, -7.411, 13.948], [-6.925, -4.05, 14.138], [-6.902, -10.999, 14.167], [-2.436, -6.513, 14.167], [-2.515, -13.48, 14.146], [-4.447, -4.874, 14.188], [-4.611, -11.988, 14.308], [-0.147, -5.504, 14.289], [-0.06, -12.605, 14.187], [-2.209, -4.163, 14.446], [-2.332, -11.264, 14.427], [-6.688, -6.238, 14.492], [-6.715, -13.345, 14.375], [-10.742, -9.86, 16.262], [-9.259, -21.574, 16.161], [-10.817, -14.765, 16.28], [-9.385, -12.22, 16.531], [-7.871, -9.974, 16.289], [-6.354, -21.757, 16.257], [-10.81, -19.331, 16.44], [-9.273, -17.014, 16.238], [-7.983, -14.533, 16.098], [-6.332, -12.275, 16.416], [-13.692, -10.004, 16.199], [-12.281, -21.646, 16.257], [-7.738, -19.244, 16.431], [-6.404, -16.782, 16.282], [-13.68, -14.56, 16.227], [-12.149, -12.326, 16.42], [-13.82, -19.408, 16.501], [-12.433, -17.037, 16.123], [-12.264, -10.647, 18.604], [-10.786, -22.297, 18.572], [-12.292, -15.361, 18.566], [-10.813, -13.044, 18.664], [-9.328, -10.619, 18.648], [-7.845, -22.326, 18.567], [-12.266, -20.006, 18.651], [-10.795, -17.639, 18.584], [-9.308, -15.333, 18.562], [-7.829, -13.001, 18.62], [-6.349, -10.632, 18.606], [-13.73, -22.336, 18.56], [-9.285, -19.987, 18.617], [-7.831, -17.62, 18.616], [-6.363, -15.302, 18.563], [-13.743, -13.005, 18.62], [-6.377, -20.022, 18.68], [-13.762, -17.644, 18.589], [-13.75, -11.382, 20.834], [-12.272, -9.05, 20.834], [-13.75, -16.046, 20.834], [-12.272, -13.714, 20.834], [-10.794, -11.382, 20.834], [-9.316, -9.05, 20.834], [-13.75, -20.711, 20.834], [-12.272, -18.379, 20.834], [-10.794, -16.046, 20.834], [-9.316, -13.714, 20.834], [-7.838, -11.382, 20.834], [-6.36, -9.05, 20.834], [-10.794, -20.711, 20.834], [-9.316, -18.379, 20.834], [-7.838, -16.046, 20.834], [-6.36, -13.714, 20.834], [-7.838, -20.711, 20.834], [-6.36, -18.379, 20.834], [-10.794, -9.827, 23.101], [-9.316, -21.488, 23.101], [-10.794, -14.492, 23.101], [-9.316, -12.159, 23.101], [-7.838, -9.827, 23.101], [-6.36, -21.488, 23.101], [-10.794, -19.156, 23.101], [-9.316, -16.824, 23.101], [-7.838, -14.492, 23.101], [-6.36, -12.159, 23.101], [-13.75, -9.827, 23.101], [-12.272, -21.488, 23.101], [-7.838, -19.156, 23.101], [-6.36, -16.824, 23.101], [-13.75, -14.492, 23.101], [-12.272, -12.159, 23.101], [-13.75, -19.156, 23.101], [-12.272, -16.824, 23.101]]}, "structure_relaxed_by_DFT": {"cell_angstrom": [[-8.869, 0.0, 0.0], [0.0, -13.993, 0.0], [0.0, 0.0, 28.601]], "elements": ["Si", "Si", "Si", "Si", "Ni", "Ni", "Ni", "Ni", "Ni", "Ni", "Ni", "Ni", "Ni", "Ni", "Ni", "Ni", "Ni", "Ni", "Ni", "Ni", "Si", "Si", "Si", "Si", "Si", "Si", "Si", "Si", "Ni", "Ni", "Ni", "Ni", "Ni", "Ni", "Ni", "Ni", "Ni", "Ni", "Ni", "Ni", "Ni", "Ni", "Ni", "Ni", "Si", "Si", "Si", "Si", "Si", "Si", "Si", "Si", "Ni", "Ni", "Ni", "Ni", "Ni", "Ni", "Ni", "Ni", "Ni", "Ni", "Ni", "Ni", "Ni", "Ni", "Ni", "Ni", "Si", "Si", "Si", "Si", "Si", "Si", "Si", "Si", "Ni", "Ni", "Ni", "Ni", "Ni", "Ni", "Ni", "Ni", "Ni", "Ni", "Ni", "Ni", "Ni", "Ni", "Ni", "Ni", "Si", "Si", "Si", "Si", "Si", "Si", "Si", "Si", "Ni", "Ni", "Ni", "Ni", "Ni", "Ni", "Ni", "Ni", "Ni", "Ni", "Ni", "Ni", "Ni", "Ni", "Ni", "Ni", "Si", "Si", "Si", "Si", "Pt", "Pt", "Pt", "Pt", "Pt", "Pt", "Pt", "Pt", "Pt", "Pt", "Pt", "Pt", "Pt", "Pt", "Pt", "Pt", "Pt", "Pt", "Pt", "Pt", "Pt", "Pt", "Pt", "Pt", "Pt", "Pt", "Pt", "Pt", "Pt", "Pt", "Pt", "Pt", "Pt", "Pt", "Pt", "Pt", "Pt", "Pt", "Pt", "Pt", "Pt", "Pt", "Pt", "Pt", "Pt", "Pt", "Pt", "Pt", "Pt", "Pt", "Pt", "Pt", "Pt", "Pt", "Pt", "Pt", "Pt", "Pt", "Pt", "Pt", "Pt", "Pt", "Pt", "Pt", "Pt", "Pt", "Pt", "Pt", "Pt", "Pt", "Pt", "Pt"], "positions_angstrom": [[-1.596, -2.66, 5.5], [-1.596, -9.656, 5.5], [-6.028, -0.834, 5.505], [-6.028, -7.83, 5.505], [-3.772, -1.402, 5.677], [-3.772, -8.399, 5.677], [-8.207, -2.094, 5.678], [-8.207, -9.091, 5.678], [-5.788, -3.06, 5.796], [-5.788, -10.057, 5.796], [-1.353, -0.432, 5.795], [-1.353, -7.429, 5.795], [-3.391, -3.896, 6.119], [-3.391, -10.893, 6.119], [-7.825, -6.596, 6.119], [-7.825, -13.593, 6.119], [-5.504, -5.605, 6.186], [-5.504, -12.601, 6.186], [-1.068, -4.884, 6.185], [-1.068, -11.881, 6.185], [-3.207, -6.155, 6.126], [-3.207, -13.152, 6.126], [-7.64, -4.338, 6.125], [-7.64, -11.335, 6.125], [-4.586, -2.676, 7.607], [-4.586, -9.673, 7.607], [-0.152, -0.822, 7.606], [-0.152, -7.818, 7.606], [-2.364, -2.039, 7.647], [-2.364, -9.035, 7.647], [-6.799, -1.458, 7.648], [-6.799, -8.455, 7.648], [-0.03, -3.11, 7.784], [-0.03, -10.106, 7.784], [-4.464, -0.388, 7.783], [-4.464, -7.385, 7.783], [-6.468, -3.942, 8.124], [-6.468, -10.939, 8.124], [-2.033, -6.552, 8.124], [-2.033, -13.548, 8.124], [-8.604, -5.551, 8.273], [-8.604, -12.548, 8.273], [-4.169, -4.944, 8.274], [-4.169, -11.94, 8.274], [-6.369, -6.212, 8.234], [-6.369, -13.209, 8.234], [-1.935, -4.281, 8.233], [-1.935, -11.278, 8.233], [-7.666, -2.701, 9.642], [-7.666, -9.698, 9.642], [-3.232, -0.797, 9.642], [-3.232, -7.794, 9.642], [-5.446, -2.051, 9.647], [-5.446, -9.048, 9.647], [-1.012, -1.447, 9.647], [-1.012, -8.444, 9.647], [-3.131, -3.079, 9.795], [-3.131, -10.076, 9.795], [-7.565, -0.419, 9.795], [-7.565, -7.416, 9.795], [-0.678, -3.931, 10.141], [-0.685, -10.919, 10.162], [-5.117, -6.572, 10.162], [-5.114, -13.565, 10.138], [-2.8, -5.555, 10.287], [-2.779, -12.542, 10.279], [-7.208, -4.952, 10.285], [-7.236, -11.936, 10.286], [-0.578, -6.204, 10.309], [-0.571, -13.206, 10.336], [-5.007, -4.287, 10.332], [-5.008, -11.289, 10.317], [-6.284, -0.828, 11.695], [-6.323, -7.82, 11.687], [-1.848, -2.687, 11.701], [-1.885, -9.684, 11.706], [-4.013, -1.453, 11.62], [-4.082, -8.414, 11.721], [-8.452, -2.062, 11.62], [-8.513, -9.081, 11.714], [-6.11, -3.066, 11.951], [-6.198, -10.08, 11.853], [-1.69, -0.449, 11.939], [-1.768, -7.42, 11.842], [-3.74, -3.857, 12.138], [-3.773, -10.875, 12.189], [-8.208, -6.62, 12.165], [-8.182, -13.654, 12.163], [-1.474, -4.937, 12.304], [-1.48, -11.908, 12.331], [-5.906, -5.616, 12.354], [-5.914, -12.561, 12.292], [-3.645, -6.167, 12.35], [-3.648, -13.17, 12.268], [-8.066, -4.331, 12.281], [-8.092, -11.334, 12.341], [-0.615, -0.854, 14.116], [-0.525, -7.838, 13.762], [-5.057, -2.638, 14.202], [-4.976, -9.666, 13.792], [-7.193, -1.548, 13.73], [-7.105, -8.438, 13.75], [-2.769, -2.008, 13.741], [-2.686, -9.054, 13.771], [-0.409, -3.035, 13.663], [-0.339, -10.096, 13.941], [-4.867, -0.474, 13.65], [-4.741, -7.404, 13.973], [-6.879, -4.053, 14.141], [-6.841, -10.99, 14.18], [-2.371, -6.535, 14.181], [-2.486, -13.497, 14.13], [-4.381, -4.847, 14.157], [-4.562, -11.969, 14.251], [-0.092, -5.531, 14.236], [-0.01, -12.627, 14.166], [-2.15, -4.165, 14.444], [-2.237, -11.303, 14.454], [-6.6, -6.218, 14.523], [-6.662, -13.359, 14.38], [-10.755, -9.841, 16.23], [-9.245, -21.58, 16.096], [-10.821, -14.758, 16.244], [-9.42, -12.217, 16.483], [-7.857, -10.002, 16.282], [-6.376, -21.782, 16.24], [-10.808, -19.35, 16.414], [-9.317, -17.031, 16.207], [-7.997, -14.536, 16.057], [-6.309, -12.276, 16.386], [-13.69, -10.001, 16.129], [-12.273, -21.64, 16.26], [-7.761, -19.254, 16.404], [-6.436, -16.795, 16.267], [-13.714, -14.581, 16.183], [-12.174, -12.333, 16.381], [-13.855, -19.414, 16.43], [-12.424, -17.042, 16.092], [-12.271, -10.651, 18.531], [-10.792, -22.298, 18.51], [-12.301, -15.378, 18.484], [-10.834, -13.063, 18.591], [-9.356, -10.626, 18.584], [-7.873, -22.332, 18.507], [-12.294, -20.02, 18.573], [-10.818, -17.65, 18.535], [-9.308, -15.337, 18.501], [-7.843, -13.006, 18.541], [-6.373, -10.643, 18.544], [-13.755, -22.36, 18.497], [-9.298, -19.998, 18.554], [-7.836, -17.632, 18.556], [-6.386, -15.297, 18.502], [-13.749, -13.012, 18.56], [-6.385, -20.039, 18.614], [-13.782, -17.65, 18.513], [-13.765, -11.365, 20.743], [-12.287, -9.033, 20.743], [-13.765, -16.029, 20.743], [-12.287, -13.697, 20.743], [-10.809, -11.365, 20.743], [-9.33, -9.033, 20.743], [-13.765, -20.694, 20.743], [-12.287, -18.362, 20.743], [-10.809, -16.029, 20.743], [-9.33, -13.697, 20.743], [-7.852, -11.365, 20.743], [-6.374, -9.033, 20.743], [-10.809, -20.694, 20.743], [-9.33, -18.362, 20.743], [-7.852, -16.029, 20.743], [-6.374, -13.697, 20.743], [-7.852, -20.694, 20.743], [-6.374, -18.362, 20.743], [-10.809, -9.81, 23.01], [-9.33, -21.471, 23.01], [-10.809, -14.474, 23.01], [-9.33, -12.142, 23.01], [-7.852, -9.81, 23.01], [-6.374, -21.471, 23.01], [-10.809, -19.139, 23.01], [-9.33, -16.807, 23.01], [-7.852, -14.474, 23.01], [-6.374, -12.142, 23.01], [-13.765, -9.81, 23.01], [-12.287, -21.471, 23.01], [-7.852, -19.139, 23.01], [-6.374, -16.807, 23.01], [-13.765, -14.474, 23.01], [-12.287, -12.142, 23.01], [-13.765, -19.139, 23.01], [-12.287, -16.807, 23.01]]}, "notes_on_the_results": {"warnings": ["By PET-MAD's energies of known phases, these two would react, by 0.14 eV an atom. This is their contact before any new phase has grown."]}, "run_times": ["search of a film's placings with PET-MAD (192 atoms): 209 s on 16 vCPUs (AMD EPYC).", "r²SCAN+rVV10 relaxation of a slab, 5 runs (72 to 192 atoms): 68 to 669 s each on 16 vCPUs (AMD EPYC, Intel Xeon)."]}